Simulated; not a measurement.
{"material": "Imma BaAg₂(011) on Fm-3m LaSb(100)", "family": "joints between two conductors", "design": {"substrate": "LaSb", "film": "BaAg2", "fit": 1}, "method": "One abrupt interface between two stoichiometric slabs in vacuum, at 0 K, with the film strained to the substrate. Indices are on the axes of each space group's standard setting. Each crystal was relaxed beforehand in r²SCAN+rVV10 in VASP. The learned potential PET-MAD ranked its faces and endings, and with D3 chose the arrangement, and but for magnetic metals and some other magnets set the film's thinning and inner displacements and each slab's far face, which DFT holds as they are. r²SCAN+rVV10 in our DFT code (PAW, 480 eV, dipole correction) relaxed up to 6 Å on each side of the interface, and the same atoms of each slab alone, for up to three pairs of endings. The values are those of the pair with the highest work of separation less the cost of its two cuts, which is the potential's less what the bare slabs gain in DFT.", "check_against_measurements": {"summary": "The works were compared with published values for 30 pairs. The 6 pairs of solid elements, whose values rest on estimated surface energies, were 0.27 J/m² off (root mean square), but the 24 of a metal on a carbide, nitride or boride, mostly measured as liquid drops and then raised by 28% (the median by which the solid metals' calculated surface energies exceed their liquids' measured surface tensions), were 1.3 J/m² too high on average, and their differences hardly beat predicting none (1.15 against 1.26 J/m²). The work functions of 41 faces, nearly all of elements, were 0.31 eV off, and 0.11 eV too low on average. Works between other compounds, and the distance, are unchecked. About a fifth of the library was added after this comparison: most of its magnets, ordered alloys and semimetals, every crystal of over 24 atoms, and those with Pr, Nd or a noble gas.", "properties": {"work of separation": {"bar": "missed, with an error in a change of 1.18 J/m², against a bar of 0.45 and 1.44 for predicting no change", "least_change_taken_as_resolved": "1.45 J/m²"}, "contact potential": {"bar": "missed, with an error in a change of 0.41 eV, against a bar of 0.30 and 0.82 for predicting no change", "least_change_taken_as_resolved": "0.45 eV"}}}, "warnings": ["Nothing tests how far the two crystals would react in time, or whether this interface could be grown. Other faces, endings or oxygen contents can give very different values."], "caution": "Some of these results are doubtful; see the notes after them.", "substrate": {"formula": "LaSb", "space_group": "Fm-3m", "lattice_lengths_A": [6.539, 6.539, 6.539], "face": "(100)", "cells_in_the_ending": 1, "outer_planes_before_relaxing": "LaSb, LaSb at 3.3 Å", "on_the_relaxed_bare_face": "each element's outermost atom lies at a depth of 0.0 Å for Sb and 0.1 Å for La", "bare_work_function_eV": 3.91}, "film": {"formula": "BaAg2", "space_group": "Imma", "lattice_lengths_A": [4.95, 7.989, 8.359], "face": "(011)", "cells_in_the_ending": 1, "outer_planes_before_relaxing": "BaAg, Ag at 1.1 Å, Ag at 2.3 Å", "on_the_relaxed_bare_face": "each element's outermost atom lies at a depth of 0.0 Å for Ba and 0.4 Å for Ag", "note": "The lattice lengths are the unstrained crystal's, and the bare levels the strained film's.", "bare_work_function_eV": 2.28}, "fit": "3 cells of BaAg₂(011) on 4 of LaSb(100), with [11-1] along [001], in 85.5 Å² and 68 atoms; the film is strained by +4.3% and −4.5% in the plane and +0.5% along its normal", "values": {"work_of_separation_J_per_m2": 0.88, "shortest_distance_across_A": 2.81, "contact_potential_eV": -1.63}, "standard_errors": {}, "definitions": {"work_of_separation_J_per_m2": "The energy to part the interface into two relaxed slabs, with the film still strained.", "shortest_distance_across_A": "The shortest distance between an atom of the substrate and one of the film.", "contact_potential_eV": "The film's work function less the substrate's, on the bare faces that join."}, "search": ["the learned potential PET-MAD, with D3's dispersion, relaxed 32 placings, and has a work of separation of 0.88 J/m² for this one", "LaSb ends, before relaxing and in one cell of its face, in LaSb, LaSb at 3.3 Å", "BaAg₂ ends, before relaxing and in one cell of its face, in BaAg, Ag at 1.1 Å, Ag at 2.3 Å"], "other_endings": [], "bonding": "shortest distance across 2.81 Å (Ag–Sb, the film's atom first); contacts within 1.17 times their covalent radii and 0.7 Å of both atoms' shortest: Ag–Sb 3.5 per nm² at 2.81–3.29 Å, Ag–La 7.0 per nm² at 3.16–3.89 Å, Ba–Sb 2.3 per nm² at 3.41–3.44 Å, Ba–La 2.3 per nm² at 3.86–4.34 Å", "structure": {"cell_A": [[4.624, 4.624, 0.0], [-9.247, 9.247, 0.0], [0.0, 0.0, 35.84]], "symbols": "La Sb La Sb La Sb La Sb La Sb La Sb La Sb La Sb La Sb La Sb La Sb La Sb La Sb La Sb La Sb La Sb Ba Ag Ag Ag Ag Ba Ba Ag Ag Ag Ag Ba Ba Ag Ag Ag Ag Ba Ba Ag Ag Ag Ag Ba Ba Ag Ag Ag Ag Ba Ba Ag Ag Ag Ag Ba", "substrate_atoms": 32, "positions_from_the_learned_potential_A": [[-2.31, 6.95, 6.97], [-4.63, 4.64, 6.81], [-4.62, 4.64, 10.1], [-2.32, 6.95, 10.13], [-2.32, 6.9, 13.36], [-0.02, 9.22, 13.39], [-0.08, 9.14, 16.51], [-2.46, 6.89, 16.68], [-6.94, 6.95, 6.97], [-4.63, 9.26, 6.81], [-4.62, 9.26, 10.1], [-6.94, 6.95, 10.13], [-6.89, 6.96, 13.34], [-4.6, 9.28, 13.32], [-4.55, 9.39, 16.4], [-6.78, 7.02, 16.69], [2.31, 2.33, 6.97], [-0.0, 0.01, 6.81], [0.0, 0.01, 10.1], [2.31, 2.32, 10.13], [2.3, 2.34, 13.34], [-9.23, 9.25, 13.35], [-9.16, 9.21, 16.47], [2.31, 2.33, 16.64], [-2.31, 2.33, 6.97], [-0.0, 4.64, 6.81], [0.0, 4.64, 10.1], [-2.32, 2.32, 10.13], [2.31, 6.91, 13.37], [-0.02, 4.62, 13.44], [-0.06, 4.58, 16.68], [2.31, 6.84, 16.67], [-7.71, 8.63, 29.03], [-4.47, 10.05, 28.58], [-6.3, 11.98, 27.93], [0.61, 1.67, 26.68], [-4.23, 12.87, 25.66], [-5.66, 9.63, 25.54], [0.39, 1.6, 22.8], [-5.71, 12.19, 23.32], [-5.84, 9.54, 22.1], [-7.67, 8.9, 20.04], [0.15, 1.83, 18.98], [-6.08, 12.14, 19.92], [-0.01, 4.0, 29.03], [3.23, 5.43, 28.58], [1.4, 7.36, 27.93], [-0.94, 6.3, 26.68], [-1.15, 3.62, 25.66], [2.05, 5.01, 25.54], [-1.15, 6.31, 22.88], [-2.59, 3.01, 23.32], [1.88, 4.95, 22.28], [0.11, 4.3, 20.27], [-1.46, 6.25, 19.22], [1.73, 7.46, 19.97], [-1.55, 8.63, 29.03], [-2.93, 5.43, 28.58], [-4.76, 7.36, 27.93], [-2.48, 10.92, 26.68], [-2.69, 8.25, 25.66], [-4.12, 5.01, 25.54], [-2.72, 10.89, 22.81], [-4.15, 7.64, 23.27], [-4.24, 5.0, 22.2], [-1.43, 8.83, 20.24], [-3.11, 10.77, 19.23], [-4.55, 7.4, 19.76]], "relaxed_positions_A": [[-2.31, 6.95, 6.97], [-4.63, 4.64, 6.81], [-4.62, 4.64, 10.1], [-2.32, 6.95, 10.13], [-2.32, 6.91, 13.38], [-0.02, 9.22, 13.38], [-0.09, 9.15, 16.55], [-2.46, 6.89, 16.68], [-6.94, 6.95, 6.97], [-4.63, 9.26, 6.81], [-4.62, 9.26, 10.1], [-6.94, 6.95, 10.13], [-6.91, 6.95, 13.36], [-4.6, 9.28, 13.32], [-4.56, 9.37, 16.44], [-6.8, 7.02, 16.68], [2.31, 2.33, 6.97], [-0.0, 0.01, 6.81], [0.0, 0.01, 10.1], [2.31, 2.32, 10.13], [2.31, 2.33, 13.36], [-9.23, 9.26, 13.34], [-9.17, 9.24, 16.5], [2.33, 2.34, 16.64], [-2.31, 2.33, 6.97], [-0.0, 4.64, 6.81], [0.0, 4.64, 10.1], [-2.32, 2.32, 10.13], [2.3, 6.92, 13.38], [-0.02, 4.61, 13.41], [-0.06, 4.56, 16.65], [2.29, 6.85, 16.68], [-7.76, 8.62, 29.06], [-4.52, 10.05, 28.61], [-6.35, 11.97, 27.96], [0.56, 1.67, 26.7], [-4.28, 12.86, 25.68], [-5.71, 9.63, 25.57], [0.39, 1.58, 22.82], [-5.71, 12.18, 23.33], [-5.83, 9.55, 22.11], [-7.64, 8.91, 20.05], [0.16, 1.83, 19.06], [-6.07, 12.15, 19.93], [-0.06, 4.0, 29.06], [3.19, 5.42, 28.61], [1.35, 7.35, 27.96], [-0.98, 6.29, 26.7], [-1.2, 3.62, 25.68], [2.0, 5.0, 25.57], [-1.16, 6.31, 22.89], [-2.59, 3.01, 23.33], [1.88, 4.95, 22.3], [0.1, 4.31, 20.3], [-1.43, 6.28, 19.23], [1.73, 7.47, 19.98], [-1.6, 8.62, 29.06], [-2.98, 5.42, 28.61], [-4.81, 7.35, 27.96], [-2.53, 10.91, 26.7], [-2.74, 8.24, 25.68], [-4.17, 5.0, 25.57], [-2.71, 10.89, 22.83], [-4.15, 7.64, 23.28], [-4.25, 4.99, 22.21], [-1.4, 8.86, 20.2], [-3.11, 10.79, 19.23], [-4.52, 7.43, 19.77]], "largest_force_eV_per_A": 0.05}, "notes_on_the_results": {"warnings": ["LaSb has few states at its Fermi level, which its faces, strain or doping can therefore move, and it's calculated without spin–orbit coupling.", "The joined cell has rearranged, moving an atom of Ag in BaAg₂ by 1.3 Å, and another search could end elsewhere."]}, "run_times": ["structure search with the learned potential PET-MAD and D3 (68 atoms): 63 s on 16 vCPUs (AMD EPYC).", "r²SCAN+rVV10 relaxation of a slab in our DFT code, 2 runs (32 to 68 atoms): 99 to 271 s each on 16 vCPUs (Intel Xeon).", "r²SCAN+rVV10 single point of a slab in our DFT code (68 atoms): 361 s on 60 vCPUs (Intel Xeon).", "r²SCAN+rVV10 single point of a slab in our DFT code (32 atoms): 153 s on 16 vCPUs (Intel Xeon).", "r²SCAN+rVV10 relaxation of a slab in our DFT code (36 atoms): 122 s on 16 vCPUs (Intel Xeon).", "r²SCAN+rVV10 single point of a slab in our DFT code (36 atoms): 477 s on 16 vCPUs (Intel Xeon)."]}